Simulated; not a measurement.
{"formula": "Ba5Al2Se8", "space_group": "Cmce", "property": "Bader charges", "method": {"name": "r²SCAN+rVV10, with Bader's analysis of the density", "program": "our DFT code", "known_error": "In our tests on over 100 crystals, our DFT code's and VASP's mean charges of an element differed by 0.01 e in the median, and by about 0.3 e at most, in perchlorates, where our DFT code's match a calculation with all the electrons."}, "notes": ["Sites are numbered by element in the order of the structure's list, and are given only where an element's atoms differ by 0.05 e or more.", "A Bader charge is not an oxidation state: in a salt it's usually smaller, and in an alloy it also counts how the atoms share the space.", "Our own script averages the atoms' charges, and gives any maximum of the density on a bond between two like atoms of a non-metal or metalloid to those atoms.", "The remaining notes are on the crystal's structure and ground state.", "The gap in r²SCAN+rVV10 is typically 20 to 30% too narrow, by our tests."], "values": {"mean_charges_e": {"Ba": 1.46, "Al": 2.22, "Se": -1.47}, "charges_of_unlike_sites_e": {"Ba1": 1.55, "Ba2": 1.44, "Ba3": 1.43, "Al1": 2.25, "Al2": 2.2}, "mean_basin_volumes_Å3": {"Ba": 27.2, "Al": 6.0, "Se": 37.5}}, "structure": {"cell": {"a": 23.419, "b": 12.493, "c": 12.248}, "sites": [["Ba", "8e", 0.25, 0.2447, 0.25], ["Ba", "16g", 0.0971, 0.1581, 0.5054], ["Ba", "16g", 0.1007, 0.0055, 0.8444], ["Al", "8d", 0.2501, 0, 0], ["Al", "8f", 0, 0.1854, 0.2306], ["Se", "8f", 0, 0.0251, 0.3472], ["Se", "8f", 0, 0.146, 0.0347], ["Se", "16g", 0.0926, 0.246, 0.7574], ["Se", "16g", 0.187, 0.0005, 0.651], ["Se", "16g", 0.188, 0.1505, 0.0032]], "relaxed_in": "r²SCAN+rVV10", "starting_structure": "a calculated one from the Materials Cloud three-dimensional crystals database, as copied in the data set Massive Atomic Diversity"}, "ground_state": {"method": "r²SCAN+rVV10", "program": "our DFT code", "energy_above_hull_meV_per_atom": 0, "magnetic_order": "none"}, "run_times": {"this_property": ["Our DFT code, r²SCAN+rVV10 single point with Bader charges (60 atoms, 3×3×3 k-mesh): 97 s on 16 vCPUs (Intel Xeon)."]}}